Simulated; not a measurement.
{"formula": "CH3I", "space_group": "Pnma", "property": "orbital make-up of the electronic states", "method": {"name": "r²SCAN+rVV10, with Löwdin's projections of the states", "program": "our DFT code", "known_error": "In our tests on 61 crystals, our DFT code and VASP agreed within 0.05 eV on a centre and 1 point on a share nine times in ten, but another choice of orbitals often changes a share by 10 to 60% of itself, and typically moves a centre by 0.1 eV, or by 0.3 for an early metal's d and 0.7 for a metal's p."}, "notes": ["Our DFT code projects the states on free atoms' orbitals, made orthogonal by Löwdin's method, and our own script averages over energy, so counts and shares are approximate.", "A shell's centre is the mean energy of the middle 80% of its filled states, over all its element's atoms, and its marks are the means around their 10% and 90% points. Its count includes its share of the bonds, so a formally empty shell has one too.", "Energies are from the valence-band top, and states are counted down to −12 eV, or −17 for C 2p and I 5p. A shell may have gaps between its marks, so its centre is a mean and needn't be a level. Weight in a distant band can pull a mark far out, and the centre too.", "The shares of the highest filled and the lowest empty state are means over any states that are degenerate with them. Those within 0.3 eV can differ, since a flatter band nearby can outweigh that state.", "The rest of the states lies in shells that aren't named, such as most elements' outer s, or in no orbital, as between the atoms.", "These states are calculated without spin–orbit coupling, which would split I 5p.", "The remaining notes are on the crystal's structure and ground state.", "In a crystal of molecules, the gap in r²SCAN+rVV10 was typically 35 to 45% narrower than by G₀W₀ in our tests.", "With spin–orbit coupling a gap in r²SCAN+rVV10 is usually too narrow, so it needn't be nearer the real one than the gap without."], "structure": {"cell": {"a": 4.478, "b": 6.838, "c": 9.814}, "sites": [["C", "4c", 0.1415, 0.25, 0.1076], ["H", "4c", 0.4008, 0.25, 0.4058], ["H", "8d", 0.2192, 0.1178, 0.1577], ["I", "4c", 0.3333, 0.25, 0.907]], "relaxed_in": "r²SCAN+rVV10", "starting_structure": "a calculated one from the Materials Project"}, "values": {"filled_shells": {"C 2p": {"electrons_per_atom": 3.4, "centre_eV": -4.72, "lower_mark_eV": null, "upper_mark_eV": -2.8}, "H 1s": {"electrons_per_atom": 0.6, "centre_eV": -5.41, "lower_mark_eV": -9.9, "upper_mark_eV": -3.1}, "I 5p": {"electrons_per_atom": 5.0, "centre_eV": -1.25, "lower_mark_eV": -3.9, "upper_mark_eV": -0.3}}, "shares_within_0.3_eV_of_the_valence_band_top_percent": {"I 5p": 95, "H 1s": 3, "C 2p": 1, "the rest": 1}, "shares_within_0.3_eV_of_the_conduction_band_bottom_percent": {"I 5p": 35, "C 2p": 30, "H 1s": 7, "the rest": 29}, "shares_of_the_highest_filled_state_percent": {"I 5p": 95, "H 1s": 3, "C 2p": 1, "the rest": 1}, "shares_of_the_lowest_empty_state_percent": {"I 5p": 33, "C 2p": 28, "H 1s": 8, "the rest": 31}}, "ground_state": {"method": "r²SCAN+rVV10", "program": "our DFT code", "energy_above_hull_meV_per_atom": 83, "magnetic_order": "none"}, "notes_on_the_results": {"notes": ["Part of C 2p lies far down, among the s bands, which pull its lower mark down to −6.4 eV, so that isn't given as a value."]}, "run_times": {"this_property": ["Our DFT code, r²SCAN+rVV10 single point with density of states (20 atoms, 72 k-points, 624-point k-mesh for the density of states): 30 s on 16 vCPUs (Intel Xeon)."]}}